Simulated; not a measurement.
{"formula": "MgSc2O4", "space_group": "Fd-3m", "property": "band gap under pressure", "method": {"name": "r²SCAN, from cells of slightly less and more volume with the shape and atoms relaxed, at 0 K", "program": "dft", "known_error": "In our tests of r²SCAN on nine mostly stiff crystals without moments, the gap's dE/d ln V was on average 1.0 eV from the measured one and its dE/dP 7 meV per GPa, though a soft crystal's error per GPa can be many times that."}, "notes": ["The remaining notes are on the crystal's structure and ground state.", "The gap in r²SCAN is typically 20 to 30% too narrow, by our tests."], "caution": "Some of these results are doubtful; see the notes after them.", "structure": {"origin_choice": 2, "cell": {"a": 8.747}, "sites": [["Mg", "8a", 0.125, 0.125, 0.125], ["Sc", "16d", 0.5, 0.5, 0.5], ["O", "32e", 0.2589, 0.2589, 0.2589]], "relaxed_in": "r²SCAN", "starting_structure": "a calculated one from the Alexandria database"}, "values": {"gap_slope_with_pressure_meV_per_GPa": 5.4, "gap_slope_with_log_volume_eV": -0.84, "least_direct_gap_slope_with_log_volume_eV": -0.84, "hydrostatic_bulk_modulus_GPa": 156}, "ground_state": {"method": "r²SCAN", "program": "dft", "energy_above_hull_meV_per_atom": 45, "band_gap_eV": 4.46, "magnetic_order": "none"}, "notes_on_the_results": {"notes": ["With 2% less and more volume (steps of 0.02 in ln V), and the shape and atoms relaxed, the pressure changes by +3.26 and −2.99 GPa, which is a bulk modulus of 156 GPa.", "The r²SCAN gap changes by +16 meV when squeezed and by −18 meV when stretched, so dE/d ln V is −0.84 eV and dE/dP is 5.4 meV per GPa.", "The gap stays direct, so the least direct gap has nearly the same slope.", "A slope of under 1 eV in the volume is within the method's error, so even its sign is unsure."]}, "run_times": {"this_property": ["r²SCAN relaxation in a fixed cell, 3 runs (14 atoms, 6×6×6 k-mesh, 3 steps): 10 to 21 s each on 4 vCPUs, summing to 51 s.", "r²SCAN single point with band energies, 3 runs (14 atoms, 4×4×4 k-mesh, bands at 22 k-points): 7 to 14 s each on 4 vCPUs (Intel Xeon), summing to 28 s.", "Together these used 5.3 vCPU-minutes."]}}